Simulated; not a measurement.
{"formula": "VMoSe4", "space_group": "P-6m2", "property": "magnetocrystalline anisotropy and orbital moments", "method": {"name": "r²SCAN with spin–orbit coupling, by second variation with a local stand-in for r²SCAN's exchange–correlation kernel in the spins' response", "program": "our DFT code", "known_error": "Our tests hardly cover such a crystal, and so don't give its error."}, "notes": ["These values belong to the calculated collinear order, which may well not be the real one, and another order would have others.", "Orbital moments are means over a site's atoms, within atomic spheres, in second variation, and positive where parallel to the atom's spin.", "None of the insulators with first-row d³ or high-spin d⁵ ions that we set against measurement had a measured anisotropy over 0.3 meV per magnetic atom. Where the calculated one was larger, PBE and r²SCAN have differed by as much as a factor of two or three.", "The finest k-mesh has 5,184 points, with 78 empty bands and a smearing of 0.05 eV.", "The anisotropy is for 0 K, and includes the dipolar energy. We haven't tested the orbital moments against measurements.", "An element's sites are numbered as they come in the structure.", "The remaining notes are on the crystal's structure and ground state.", "r²SCAN+rVV10 can choose the wrong magnetic order, or give one to a crystal that really has none."], "caution": "Some of these results are doubtful; see the notes after them.", "values": {"anisotropy_constant_MJ_per_m3": -0.51, "anisotropy_energy_meV_per_magnetic_atom": -0.39, "easy_plane_at_right_angles_to": "c", "direction_is_clear_of_the_known_error": null, "spin_magnetisation_T": 0.09, "orbital_moments_μB": {"spins along c": {"V": -0.008, "Se2": 0.002}, "spins along a": {"V": 0.004, "Se2": 0.003}}}, "structure": {"cell": {"a": 3.318, "c": 12.968}, "sites": [["V", "1a", 0, 0, 0], ["Mo", "1d", "1/3", "2/3", 0.5], ["Se", "2g", 0, 0, 0.3725], ["Se", "2h", "1/3", "2/3", 0.1223]], "relaxed_in": "r²SCAN+rVV10", "starting_structure": "a calculated one from the Open Quantum Materials Database"}, "ground_state": {"method": "r²SCAN+rVV10", "program": "our DFT code", "energy_above_hull_meV_per_atom": 3, "magnetic_order": "ferromagnetic", "kind_of_order_is_decided_in_this_method": false}, "repeats": [{"of": "magnetocrystalline anisotropy", "report": ["Where the record gives no value, any figure that this repeat has for it isn't a value either.", "Self-consistent runs with spin–orbit coupling in VASP couldn't confirm the anisotropy, since with spin–orbit coupling the moments end in another state."], "run_times": {"this_calculation": ["Our DFT code, r²SCAN single point with force-theorem magnetic anisotropy (6 atoms, 98 k-points, spin-polarised): 41 s on 4 vCPUs (AMD EPYC)."]}}], "notes_on_the_results": {"notes": ["These values may be far off, even in sign, since it is an insulator whose V has 0 of one spin's d orbitals, and none of the other's, over 80% full.", "Spin–orbit coupling is added to the collinear state by second variation. In r²SCAN the spin moments within atomic spheres are V 1.04, Se2 −0.09 μB. Without spin–orbit coupling, and on a rough k-mesh, the gap is about 0.1 eV.", "The spins come out lying in the plane at right angles to c. Along c they cost 0.392 meV per magnetic atom more, so K = −0.51 MJ/m³, to within about 0.01 from the k-points and their smearing.", "In meV per magnetic atom, the energy along a less that along c is made of −0.380 from spin–orbit coupling in second variation and −0.012 from the dipolar fields of every atom's moment, an anion's too (without a sample's shape). Half the change in each element's spin–orbit energy is V −0.138, Mo +0.001, Se −0.227. That splits what two elements cause together equally between them, and would add up to the first part if second order were exact.", "The anisotropy field 2|K|/M would be 13.6 T, but no field, magnetic hardness or energy product is given as a value where μ₀M is under 0.2 T.", "Our DFT code's own check of how the spins respond is poor here, so second variation may be far off a self-consistent result.", "The remaining notes are on the crystal's structure and ground state.", "The magnetic order is undecided, since the lowest states are too close to rank with confidence.", "Calculated moments can open a gap as narrow as this crystal's in one that is really a metal, as r²SCAN's do in TaSe₂, though a real gap may also be wider."]}, "run_times": {"this_property": ["Our DFT code, r²SCAN single point with force-theorem magnetic anisotropy, 2 runs (6 atoms, 192 k-points, spin-polarised): 60 s and 2.7 min (1,536-point k-mesh for the non-self-consistent bands) on 4 vCPUs (AMD EPYC).", "Our DFT code, r²SCAN single point with force-theorem magnetic anisotropy (6 atoms, 192 k-points, 5,184-point k-mesh for the non-self-consistent bands, spin-polarised): 92 s on 16 vCPUs (AMD EPYC)."]}}